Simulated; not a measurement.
{"formula": "FeNi2InN", "space_group": "P4/mmm", "property": "optical response and colour of a metal", "method": {"name": "r²SCAN", "program": "dft", "known_error": "In our tests on 21 metals, its reflectance near 633 nm missed the measured one by 4 percentage points in the median, but by 19 to 28 in copper, TiN and AuAl₂, and in an earlier test by 38 in VN."}, "notes": ["The spectrum is that of independent particles, without local fields or spin–orbit coupling. The free electrons' damping isn't calculated, but taken as 0.1 eV. The transitions between bands are smeared by 0.1 eV, and their lifetimes, which would smooth peaks and dips, are left out.", "A reflectance is a flat surface's at normal incidence, and the colour is that of its mirror reflection in daylight. They and ε are means over polarisations. The film is free-standing and has that mean ε, and the sunlight is AM1.5G. The sphere is far smaller than the wavelength, and a value for a range is a mean over photon energy. The dip is the lowest clear local minimum from 390 to 750 nm, and its place is only rough.", "These are the figures of the magnetic order that is given, and can change much with that order. The plasma energy and colour can be far off if the moments are false.", "The lowest plasmon is taken as the first energy at which ε₁ rises through zero with an ε₂ under 2, or under 5 if that zero is sharp. The strongest peak of energy loss can lie far higher. Over 8 eV ε₁ often grazes zero, so the plasmon can be many eV wide, and another zero could have counted. Its energy hasn't been tested against measurement.", "The remaining notes are on the crystal's structure and ground state.", "r²SCAN can give a metal moments that are too large, or that the real one lacks, and can choose the wrong order."], "values": {"unscreened_plasma_energy_of_free_electrons_eV": 2.78, "least_unscreened_plasma_energy_over_polarisations_eV": 2.72, "polarisation_of_plasmon_and_onset": "none, as they are those of the mean ε", "lowest_plasmon_eV": 14.88, "interband_onset_eV": null, "reflectance_percent": {"450 nm": 40, "550 nm": 41, "633 nm": 43, "650 nm": 44}, "permittivity_at_633_nm": {"ε1": 5.7, "ε2": 14}, "dip_in_reflectance": {"wavelength_nm": 440, "reflectance_percent": 39}, "interband_ε2": {"0.5 eV": 24, "0.75 eV": 24, "1 eV": 22, "1.25 eV": 20, "1.5 eV": 18, "2 eV": 13, "3 eV": 14, "5 eV": 13}, "colour_CIELAB": {"L*": 70, "a*": -1, "b*": 0, "C*": 1}, "sunlight_absorbed_by_an_opaque_piece_percent": 54, "daylight_through_a_10_nm_film_percent": 32, "width_of_hyperbolic_range_eV": 0.0, "absorption_of_a_small_sphere_in_water_um2_per_um3": {"400 to 700 nm": 12, "700 to 1350 nm": 5.7}, "mean_interband_ε2_from_800_to_2500_nm": 22}, "structure": {"cell": {"a": 3.877, "c": 3.838}, "sites": [["Fe", "1a", 0, 0, 0], ["Ni", "2e", 0, 0.5, 0.5], ["In", "1c", 0.5, 0.5, 0], ["N", "1b", 0, 0, 0.5]], "relaxed_in": "r²SCAN", "starting_structure": "a calculated one from the Alexandria database"}, "ground_state": {"method": "r²SCAN", "program": "dft", "energy_above_hull_meV_per_atom": 49, "magnetic_order": "ferromagnetic"}, "notes_on_the_results": {"notes": ["The free electrons' plasma energy is 2.78 eV (2.7 across c and 2.9 along c). The mean ε₁ first rises through zero at 0.48 eV, but with an ε₂ of 31 that is too damped to count as a plasmon. The lowest zero that is sharp, or has little loss, is the plasmon at 14.88 eV.", "Up to 8 eV, the mean ε₂ of the transitions between bands has local peaks of 25 at 0.6 eV, 15 at 3.2 eV and 14 at 4.6 eV. It is already over 1 at 0.3 eV, the lowest energy that is looked at, so no onset is given. A clear window, in which it stays under 1 just above the plasmon, is looked for only where the plasmon lies under 5 eV.", "The absorption of a small sphere of it in water has no strong, clear peak between 0.5 and 5 eV, but rises to 41 μm² per μm³ by 5 eV. The sphere's plasmon needs ε₁ near −3.5 and a small ε₂.", "From 4.75 eV to 5.06 eV, ε₁ is negative for one polarisation and positive for another, and that is the widest of several such stretches. But to count as hyperbolic it has to be larger in size than ε₂ in both, and no such range is 0.05 eV wide. Within that stretch it comes nearest at 4.92 eV, where ε is −2.8 + 14i across c and 0.49 + 11i along c."]}, "run_times": {"this_property": ["r²SCAN single point with independent-particle optics (5 atoms, 1,568 k-points, 392-point k-mesh for the optics, 72 bands, k·p interpolation between the k-points, spin-polarised): 52 s on 4 vCPUs (AMD EPYC)."]}}